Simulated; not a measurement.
{"title": "A matched pair for the selective deposition of HfO₂: HfCl₄, with C₆H₆ as the inhibitor, on Ru(0001) and on HfO₂", "precursor": "HfCl₄ [hafnium tetrachloride]", "inhibitor": "C₆H₆ [benzene]", "series": ["Selective deposition: HfCl₄ [hafnium tetrachloride], after each inhibitor, on two surfaces. The first is bare Ru(0001), and the second is amorphous HfO₂ with 6.7 OH per nm²"], "method": "Plane-wave PAW DFT, on periodic slabs. Learned potentials quenched any glass and proposed the poses and paths, and r²SCAN+rVV10 refined the lowest, so it gives the structures, bond lengths and charges. The other functionals' energies are single points on those structures, with hybrids only where the slab has a gap. A lower pose or path may exist, and only a few sorts of first reaction were searched. On a layer those were up to three sorts at what is left of the surface, and one attack on the inhibitor.", "known_errors": "Such calculations failed our test of whether they predict a measured selectivity. A kinetic rule, which we fixed beforehand, turned their energies into a call of growth on one surface, on the other, or with no selectivity. It was right for 22 of 50 published cases (44%), where always saying “no selectivity” is right for 25. Of the 25 selective cases it got 6 and had 3 backwards, and it called 9 of the other 25 selective. Where all the functionals agreed it was right for 19 of 38. On 24 further cases it got 11, as does that same guess. This tests the slabs, the energies and that rule together, and says nothing of any one energy's accuracy. The simpler comparisons of rates that are given here weren't tested themselves, and neither they nor the methods' agreement should be read as a forecast of whether or where a film grows. Each surface is one small, ideal patch, which is taken to stay as it is. A rate is that of the most reactive site that was found, however scarce, so a face with few such sites can seem as reactive as one with many. Steps, grain boundaries, dirt, later reactions, the precursor's decomposition in the gas and the growth of nuclei are left out, so a ratio of first steps' rates isn't a film's selectivity. This method's transition states missed our check against measurements: r²SCAN+rVV10 put 18 of 19, mostly of small molecules on silicon and metals, lower against the gas than experiments do, and was off by 0.38 eV on average (76% of their mean size, or 3.7 decades in a rate at 250 °C), and rev-vdW-DF2 by 0.30 eV (59%). A second check judged r²SCAN+rVV10's mean errors by pass marks that we fixed beforehand. Its measurements are mostly of small molecules, and its desorptions mostly of weakly bound ones, near 200 K. The 55 free-energy barriers to desorption from metals were 22% off, mostly too high, which passes, but is no better than guessing one value for all (rev-vdW-DF2 was 30% off, mostly too low, and misses). Without Au and Ag r²SCAN+rVV10's error is 32%, which would miss. The 31 on bare oxides and graphite were 18% off, which passes (rev-vdW-DF2 was 29% off, and misses). The 20 prefactors of desorption were 1.5 decades off, mostly too high, which only just passes, but is no better than guessing one value for all. The 16 free-energy barriers to a first reaction on metals were 26% off, mostly too low, which misses (rev-vdW-DF2 was 26% off, mostly too low, and misses). The 14 free-energy barriers to a layer's decomposition on metals were 51% off, mostly too high, which misses, and is no better than guessing one value for all (rev-vdW-DF2 was 50% off, and misses). The worst was four times too high, in a perfect layer that left its fragments no free site, and 3 more layers gave no value. The 10 chances that a precursor reacts at a collision were 4.2 decades off, too high in 8, which misses, and is no better than guessing one value for all (rev-vdW-DF2 was 4.0 decades off, too high in 8, and misses). About half of those references are our estimates from the dose that saturates a face, whereas the calculation is for its best site. The 12 chances that H₂ or CH₄ reacts at a collision with a metal were 1.6 decades off, too high in 12, which passes (rev-vdW-DF2 was 1.0 decades off, too high in 10, and passes). The 43 full layers' densities were 27% off, which misses. On metals the outcome was right for 42 of 43 molecules that react on heating, and 18 of 27 that leave whole, which misses. Another 5 of its slowest cases hadn't ended. No rate was checked for a precursor of Mo, Ru or Hf, on a native oxide, or for any precursor on a layer.", "definitions": "Energies are electronic ones, in eV, with no zero-point term. A binding energy, a top and a reaction energy count from the surface and the molecule apart, and are negative where they lie lower. A reaction's top is its highest saddle, or what stands in for one, and its products may lie higher still. Its barrier is that top above the whole molecule's bound state, as it's given. No barrier was searched between that state and the gas or a path's start, so the desorption barrier is taken as the binding's size. A reaction's values are those of the site where its path was followed, and its product may lie lower at another. A table of the fastest reaction's rates takes each method's own fastest at each temperature. But on a layer each reaction's way in from the gas was followed too, and gives the top where it's the harder step. A star marks what is bound to the surface, and ·H a molecule or ligand that has taken up a hydrogen.", "rates": {"about": "Rates are by transition-state theory, from each named method's energies on r²SCAN+rVV10's structures, with a value for each temperature. The spread is the range of the methods' logarithms. rev-vdW-DF2 and optB88-vdW are close kin, so their agreement shows little. Gases are ideal, with their translation, rigid rotation, symmetry number and spin. Calculated vibrations are r²SCAN+rVV10's harmonic ones, of the whole molecule and of the surface's light atoms that it engages. A small imaginary one counts as real, and any under 50 cm⁻¹ is raised to that. Vibrations from the clean face are r²SCAN+rVV10's harmonic ones for the same sort of state without the inhibitor, so they leave out any entropy that crowding takes. Estimated vibrations come from a rule of ours, which turns a gas's rigid motions into soft vibrations and is fitted to calculated ones, so their prefactors are only typical ones. On 919 calculated states, most of them outside that fit, it misses the free energy's thermal part by 12% on average (about 13-fold in a rate at 280 °C), and by far more with bulky ligands, so it's shifted to match a like calculated state where there is one. Every site is taken to cover 0.2 nm², to match the calculated one, to ignore its neighbours and to trap each molecule that strikes it while it's empty. Desorption follows from that by detailed balance. “At once” marks a constant over kT/h, about 10¹³ s⁻¹, where this theory fails and no spread is given. A reaction's rate is how fast an unreacted site is converted for good, if that were its only reaction. A product can fall back until its by-product leaves, or until a further step uses it up, which is assumed to take a second. Only the time that a site spends unreacted is counted, so a rate can exceed that step's. An H atom that splits off an arriving molecule on a metal is assumed not to return. The rate includes the wait for a molecule, so it can't exceed the collisions, and methods that all reach that limit may still differ on the barrier. Tunnelling, other conformers and a weakly bound molecule's free gliding are left out, so the spread isn't the whole error. These are single steps on an ideal face, and not rates of growth.", "celsius": [150, 250, 350], "pressures_Pa": {"precursor": 10, "inhibitor": 100}}, "surfaces": {"Ru(0001)": {"is": "bare Ru(0001)", "work_function_eV": {"r²SCAN+rVV10": 5.15}}, "HfO₂": {"is": "amorphous HfO₂ with 6.7 OH per nm²", "note": "This is one patch of 1.2 nm² of one glass, whose sites differ from each other and from other patches'.", "slab's_band_edges_from_the_vacuum_eV": {"r²SCAN+rVV10": {"highest_filled": -5.69, "lowest_empty": -1.4}, "HSE06-D3(BJ)": {"highest_filled": -6.39, "lowest_empty": -1.07}}}}, "precursor_on_the_clean_surfaces": {"Ru(0001)": {"cell": "1.01 nm², 64 atoms before the gas, 3×3 k-points and 510 eV", "whole_molecule": {"held_by": "4 bonds between its Hf and the face's Ru and 3 bonds between its Cl and the face's Ru", "shortest_distances_Å": {"its Hf to the face's Ru": 2.54, "its Cl to the face's Ru": 2.45}, "its_most_stretched_bond": "Hf–Cl, by 10%", "bader_charge_of_the_bound_molecule_e": -0.32, "binding_energy_eV": {"r²SCAN+rVV10": -2.91, "rev-vdW-DF2": -2.4, "optB88-vdW": -2.38, "spread": "0.53 eV (18%)"}, "vibrations": "calculated", "desorption": {"log10_prefactor_per_second_at_250_C": 17.1, "log10_rate_constant_per_second": {"r²SCAN+rVV10": [-16.3, -9.9, -5.6], "rev-vdW-DF2": [-10.2, -5.0, -1.4], "optB88-vdW": [-9.9, -4.7, -1.2], "spread": [6.4, 5.2, 4.4]}}}, "fastest_reaction_by_r²SCAN+rVV10_at_250_C": {"equation": "HfCl₄ → HfCl₃* + Cl*", "doubts": ["Some of these results are doubtful; see the notes after them."], "sort": "scission of its Hf–Cl bond", "lengths_at_its_top_Å": {"Hf–Cl, parting": 4.21}, "bader_charge_of_the_gas's_atoms_at_its_end_e": -0.28, "barrier_eV": {"r²SCAN+rVV10": 0.1, "rev-vdW-DF2": 0.08, "optB88-vdW": 0.13, "spread": "0.05 eV (50%)"}, "top_eV": {"r²SCAN+rVV10": -2.82, "rev-vdW-DF2": -2.32, "optB88-vdW": -2.24, "spread": "0.58 eV (21%)"}, "reaction_energy_eV": {"r²SCAN+rVV10": -2.92, "rev-vdW-DF2": -2.41, "optB88-vdW": -2.32, "spread": "0.60 eV (21%)"}, "vibrations": "calculated", "log10_prefactor_per_second_at_250_C": 12.7, "notes_on_the_results": {"doubts": ["By r²SCAN+rVV10 at 250 °C its product mostly falls back, so its rate rests on the assumed further step, and would be higher if that is quicker, as when its parts move apart on the metal or one of them desorbs.", "Its saddle is very loose, or another motion's."]}}, "log10_rate_of_the_fastest_reaction_per_site_per_second": {"r²SCAN+rVV10": [0.2, 0.2, 0.2], "rev-vdW-DF2": [0.2, 0.2, 0.2], "optB88-vdW": [-0.5, -0.4, -0.3], "spread": [0.7, 0.6, 0.5]}}, "HfO₂": {"cell": "1.19 nm², 105 atoms before the gas, 1×1 k-points and 540 eV", "whole_molecule": {"held_by": "2 bonds between its Hf and the face's O, 1 bond between its Cl and the face's Hf and 2 hydrogen bonds between its Cl and the face's H", "shortest_distances_Å": {"its Hf to the face's O": 2.13, "its Cl to the face's Hf": 2.75, "its Cl to the face's H": 2.24}, "its_most_stretched_bond": "Hf–Cl, by 9%", "bader_charge_of_the_bound_molecule_e": -0.12, "binding_energy_eV": {"r²SCAN+rVV10": -2.85, "rev-vdW-DF2": -2.36, "optB88-vdW": -2.59, "HSE06-D3(BJ)": -3.03, "ωB97M-V": -3.01, "spread": "0.67 eV (24%)"}, "vibrations": "calculated", "desorption": {"log10_prefactor_per_second_at_250_C": 17.6, "log10_rate_constant_per_second": {"r²SCAN+rVV10": [-15.0, -8.7, -4.5], "rev-vdW-DF2": [-9.2, -4.1, -0.6], "optB88-vdW": [-11.9, -6.3, -2.5], "HSE06-D3(BJ)": [-17.2, -10.5, -6.0], "ωB97M-V": [-16.9, -10.3, -5.9], "spread": [8.0, 6.4, 5.4]}}}, "fastest_reaction_by_r²SCAN+rVV10_at_250_C": {"equation": "O–H* + HfCl₄ → O–HfCl₃* + HCl", "sort": "exchange of its Cl with the face's O–H", "lengths_at_its_top_Å": {"O–H, parting": 1.39, "H–Cl, forming": 1.43, "Hf–O, forming": 1.88}, "barrier_eV": {"r²SCAN+rVV10": 1.2, "rev-vdW-DF2": 1.05, "optB88-vdW": 1.1, "HSE06-D3(BJ)": 1.26, "ωB97M-V": 1.41, "spread": "0.36 eV (30%)"}, "top_eV": {"r²SCAN+rVV10": -1.64, "rev-vdW-DF2": -1.31, "optB88-vdW": -1.49, "HSE06-D3(BJ)": -1.77, "ωB97M-V": -1.6, "spread": "0.46 eV (28%)"}, "reaction_energy_with_the_by_product_in_the_gas_eV": {"r²SCAN+rVV10": -1.53, "rev-vdW-DF2": -1.23, "optB88-vdW": -1.38, "HSE06-D3(BJ)": -1.68, "ωB97M-V": -1.65, "spread": "0.45 eV (29%)"}, "desorption_barrier_of_the_by_product_eV": {"r²SCAN+rVV10": 0.39, "rev-vdW-DF2": 0.37, "optB88-vdW": 0.41, "HSE06-D3(BJ)": 0.42, "ωB97M-V": 0.34, "spread": "0.08 eV (21%)"}, "vibrations": "calculated", "log10_prefactor_per_second_at_250_C": 12.5}, "log10_rate_of_the_fastest_reaction_per_site_per_second": {"r²SCAN+rVV10": [-0.6, 1.9, 3.5], "rev-vdW-DF2": [1.3, 3.3, 4.0], "optB88-vdW": [0.7, 2.9, 3.9], "HSE06-D3(BJ)": [-1.3, 1.3, 3.1], "ωB97M-V": [-1.5, 0.0, 2.0], "spread": [2.8, 3.3, 2.0]}, "other_reactions": [{"equation": "HfCl₄ → HfCl₃* + Cl*", "r²SCAN+rVV10": {"top_eV": -2.27, "reaction_energy_eV": -2.65}, "notes_on_the_results": {"doubts": ["At 250 °C its product mostly falls back."]}}]}}, "inhibitor_on_the_clean_surfaces": {"Ru(0001)": {"cell": "1.01 nm², 64 atoms before the gas, 3×3 k-points and 510 eV", "whole_molecule": {"held_by": "3 bonds between its C and the face's Ru", "shortest_distances_Å": {"its C to the face's Ru": 2.14}, "its_most_stretched_bond": "C–C, by 4%", "bader_charge_of_the_bound_molecule_e": -0.39, "binding_energy_eV": {"r²SCAN+rVV10": -2.77, "rev-vdW-DF2": -2.39, "optB88-vdW": -2.13, "spread": "0.64 eV (23%)"}, "vibrations": "calculated", "desorption": {"log10_prefactor_per_second_at_250_C": 16.9, "log10_rate_constant_per_second": {"r²SCAN+rVV10": [-16.2, -9.8, -5.6], "rev-vdW-DF2": [-11.6, -6.1, -2.5], "optB88-vdW": [-8.5, -3.6, -0.4], "spread": [7.7, 6.2, 5.2]}}}, "fastest_reaction_by_r²SCAN+rVV10_at_250_C": {"equation": "C₆H₆ → C₆H₅* + H*, by C–H scission", "doubts": ["Some of these results are doubtful; see the notes after them."], "sort": "scission of one of its C–H bonds", "lengths_at_its_top_Å": {"C–H, parting": 1.64}, "bader_charge_of_the_gas's_atoms_at_its_end_e": -0.83, "barrier_eV": {"r²SCAN+rVV10": 0.87, "rev-vdW-DF2": 0.85, "optB88-vdW": 0.91, "spread": "0.06 eV (7%)"}, "top_eV": {"r²SCAN+rVV10": -1.9, "rev-vdW-DF2": -1.54, "optB88-vdW": -1.22, "spread": "0.68 eV (36%)"}, "reaction_energy_eV": {"r²SCAN+rVV10": -2.45, "rev-vdW-DF2": -2.05, "optB88-vdW": -1.72, "spread": "0.73 eV (30%)"}, "vibrations": "calculated", "log10_prefactor_per_second_at_250_C": 13.0, "notes_on_the_results": {"doubts": ["By r²SCAN+rVV10 at 250 °C its H could return within a second, so its rate holds only if that H is carried off."]}}, "log10_rate_of_the_fastest_reaction_per_site_per_second": {"r²SCAN+rVV10": [4.0, 5.3, 5.4], "rev-vdW-DF2": [4.3, 5.3, 5.4], "optB88-vdW": [3.6, 5.1, 5.4], "spread": [0.7, 0.2, 0.0]}}, "HfO₂": {"cell": "1.19 nm², 105 atoms before the gas, 1×1 k-points and 540 eV", "whole_molecule": {"held_by": "no bond or hydrogen bond, going by distances", "shortest_distances_Å": {"its C to the face's H": 2.27}, "bader_charge_of_the_bound_molecule_e": 0.02, "binding_energy_eV": {"r²SCAN+rVV10": -0.73, "rev-vdW-DF2": -0.59, "optB88-vdW": -0.78, "HSE06-D3(BJ)": -0.89, "ωB97M-V": -0.77, "spread": "0.30 eV (41%)"}, "vibrations": "calculated", "desorption": {"log10_prefactor_per_second_at_250_C": 15.1, "log10_rate_constant_per_second": {"r²SCAN+rVV10": [7.7, 9.1, 10.1], "rev-vdW-DF2": [9.4, 10.5, 11.2], "optB88-vdW": [7.1, 8.6, 9.7], "HSE06-D3(BJ)": [5.8, 7.6, 8.8], "ωB97M-V": [7.2, 8.8, 9.8], "spread": [3.6, 2.9, 2.4]}}}, "reactions": "None was found, of the sorts that are searched."}}, "inhibitor_layers": {"Ru(0001)": {"form": "a layer of whole C₆H₆ molecules (C₆H₆ → C₆H₆*)", "molecules_in_the_cell": 4, "molecules_per_nm2": 2.5, "height_Å": 2.7, "bonds_to_the_face": {"C–Ru": {"for_each_molecule": 6.0, "mean_Å": 2.24}}, "share_of_the_face_hidden_from_above": 0.86, "widest_opening_from_above_Å": 1.4, "widest_opening_with_one_missing_Å": 4.4, "energy_of_adding_the_first_eV": {"r²SCAN+rVV10": -2.83, "rev-vdW-DF2": -2.46, "optB88-vdW": -2.21, "spread": "0.62 eV (22%)"}}, "HfO₂": {"no_layer": "No layer was built, since by r²SCAN+rVV10 the whole molecule leaves within a second even at 100 °C, and no reaction that was found would leave a lasting product within an hour at 1 kPa and up to 400 °C."}}, "precursor_on_a_full_layer": {"Ru(0001)": {"note": "These take the layer as given, though r²SCAN+rVV10 doesn't show it to stay at 350 °C.", "cell": "1.57 nm², with 148 atoms in the slab and its layer, 2×2 k-points and a cutoff of 510 eV", "not_searched": ["No attack on the inhibitor was searched, since none of the usual sorts suits it and this precursor."], "whole_molecule": {"held_by": "no bond or hydrogen bond, going by distances", "shortest_distances_Å": {"its Hf to an inhibitor's C": 2.94}, "height_of_its_Hf_above_the_undisturbed_layer's_highest_heavy_atom_Å": 2.9, "bader_charge_of_the_bound_molecule_e": -0.07, "binding_energy_eV": {"r²SCAN+rVV10": -0.58, "rev-vdW-DF2": -0.44, "optB88-vdW": -0.6, "spread": "0.16 eV (28%)"}, "vibrations": "estimated", "desorption": {"log10_prefactor_per_second_at_250_C": 16.5, "log10_rate_constant_per_second": {"r²SCAN+rVV10": [10.9, 12.0, 12.7], "rev-vdW-DF2": [12.6, "at once", "at once"], "optB88-vdW": [10.6, 11.8, 12.5], "spread": [2.0, null, null]}}}, "fastest_reaction_by_r²SCAN+rVV10_at_250_C": {"equation": "HfCl₄ → HfCl₃* + Cl*", "doubts": ["Some of these results are doubtful; see the notes after them."], "sort": "scission of its Hf–Cl bond", "lengths_at_its_top_Å": {"Hf–Cl, parting": 3.59}, "barrier_eV": {"r²SCAN+rVV10": 0.64, "rev-vdW-DF2": 0.85, "optB88-vdW": 1.03, "spread": "0.39 eV (61%)"}, "top_eV": {"r²SCAN+rVV10": 0.06, "rev-vdW-DF2": 0.41, "optB88-vdW": 0.43, "spread": "0.37 eV"}, "reaction_energy_eV": {"r²SCAN+rVV10": -0.47, "rev-vdW-DF2": -0.03, "optB88-vdW": 0.04, "spread": "0.51 eV (109%)"}, "vibrations": "from the clean face and estimated", "log10_prefactor_per_second_at_250_C": 12.0, "notes_on_the_results": {"doubts": ["By r²SCAN+rVV10 at 250 °C its product mostly falls back, so its rate rests on the assumed further step, and would be higher if that is quicker.", "The search moved inhibitors by up to 1.5 Å across the face, and the energies include that. No barrier to those moves was calculated, so the layer may block more than this shows."]}}, "log10_rate_of_the_fastest_reaction_per_site_per_second": {"r²SCAN+rVV10": [-8.5, -9.4, -10.0], "rev-vdW-DF2": [-13.7, -13.6, -13.5], "optB88-vdW": [-14.5, -14.3, -14.1], "spread": [6.0, 4.9, 4.1]}}}, "precursor_on_a_layer_with_one_molecule_missing": {"Ru(0001)": {"note": "These take the layer as given, though r²SCAN+rVV10 doesn't show it to stay at 350 °C.", "cell": "1.57 nm², with 136 atoms in the slab and its layer, 2×2 k-points and a cutoff of 510 eV", "doubts": ["Some of these results are doubtful; see the notes after them."], "not_searched": ["No further reaction was searched, since in the learned potential the precursor reacts freely with the face itself."], "whole_molecule": {"held_by": "bonding of its Hf to the face's Ru and bonding of its Cl to the face's Ru", "shortest_distances_Å": {"its Cl to the face's Ru": 2.51, "its Hf to the face's Ru": 2.55}, "height_of_its_Hf_above_the_undisturbed_layer's_highest_heavy_atom_Å": 0.2, "bader_charge_of_the_bound_molecule_e": -0.5, "binding_energy_eV": {"r²SCAN+rVV10": -2.8, "rev-vdW-DF2": -2.31, "optB88-vdW": -2.38, "spread": "0.49 eV (17%)"}, "vibrations": "estimated", "desorption": {"log10_prefactor_per_second_at_250_C": 17.0, "log10_rate_constant_per_second": {"r²SCAN+rVV10": [-15.1, -9.0, -4.8], "rev-vdW-DF2": [-9.3, -4.2, -0.8], "optB88-vdW": [-10.1, -4.9, -1.4], "spread": [5.8, 4.8, 4.0]}}}, "fastest_reaction_by_r²SCAN+rVV10_at_250_C": {"equation": "HfCl₄ → HfCl₃* + Cl*", "doubts": ["Some of these results are doubtful; see the notes after them."], "sort": "scission of its Hf–Cl bond", "reaction_energy_eV": {"r²SCAN+rVV10": -2.34, "rev-vdW-DF2": -1.94, "optB88-vdW": -1.97, "spread": "0.40 eV (17%)"}, "vibrations": "from the clean face and estimated", "notes_on_the_results": {"doubts": ["Its energy rises all the way to its products, with no transition state. By r²SCAN+rVV10 at 250 °C its product mostly falls back, so its rate rests on the assumed further step, and would be higher if that is quicker, as when its parts move apart on the metal or one of them desorbs.", "The search moved inhibitors by up to 2.3 Å across the face, and the energies include that. No barrier to those moves was calculated, so the layer may block more than this shows."]}}, "log10_rate_of_the_fastest_reaction_per_site_per_second": {"r²SCAN+rVV10": [-5.5, -4.4, -3.7], "rev-vdW-DF2": [-4.4, -3.6, -3.0], "optB88-vdW": [-4.8, -3.9, -3.3], "spread": [1.1, 0.8, 0.7]}, "other_reactions": [{"equation": "HfCl₄ → its products* (Hf–Cl parted)", "doubts": ["Some of these results are doubtful; see the notes after them."], "r²SCAN+rVV10": {"reaction_energy_eV": -2.34}, "notes_on_the_results": {"doubts": ["No barrier was found.", "At 250 °C its product mostly falls back.", "That nothing hinders its way from the gas is the learned potential's finding alone."]}}], "notes_on_the_results": {"doubts": ["The search moved inhibitors by up to 1.9 Å across the face, and the energies include that. No barrier to those moves was calculated, so the layer may block more than this shows."]}}}, "comparison": {"about": "These are calculated steps on ideal slabs, and no forecast of whether or where a film grows, even where the methods agree. A rule that we built on such steps called 22 of 50 published cases of selective deposition rightly (44%), where always saying “no selectivity” gets 25. What follows comes from the same states as the rates above. The precursor's uptake is how often an empty site gains it for at least a second. Where the bound molecule stays that long, every collision is assumed to count, less any that a calculated saddle before that state turns back. Otherwise it's the collisions times the chance of its likeliest reaction that leaves its central atom there. It has a range where a product can fall back or carry that atom off, or where the whole molecule, if it ignored its neighbours, would fill most sites but leaves within a second, as the further step that uses that state up takes a second or no time. Where r²SCAN+rVV10 has a by-product leave within that second, its calculated exit is the further step, and gives no range. By our own criterion the inhibitor stays where a lone molecule takes the layer's form within 100 s at 100 Pa, and then can't return to the gas within a second. A form that loses an H to a metal, or an acidic one to a bare metallic nitride's N or a metal's adsorbed O (whose hop to the metal is assumed), stays instead unless it's over 0.2 eV uphill in free energy, with that H adsorbed or gone as H₂ at 0.1 Pa, and always where we lack the H's energy. The layer is then taken to be complete, unless heat removes one of its molecules, or takes one over the top of a scission on a metal (other than a β hydrogen's), within a second, which may only thin it, and the precursor then has no rate. Nor has it where a form that wouldn't last crosses such a top, or loses one of two fragments other than H, sooner than it returns to the gas. Otherwise, where no form stays the surface is taken to be clean, though a few molecules may still break there, and where only another form does, whose layer wasn't calculated, the precursor has no rate. A layer is full by our own cut-off on what a further molecule gains, and a missing molecule's site is as it was before the inhibitor came. Further bonds, cross-links and reactions of a molecule's leftover ligands are left out, and only a few sorts of loss were searched. A form that has given off a by-product is assumed not to return, though on a hydroxylated oxide it might, by taking a neighbouring OH's proton.", "the_inhibitor's_fate": {"Ru(0001)": {"r²SCAN+rVV10": ["stays", "stays", "is thinned by heat"], "rev-vdW-DF2": ["stays", "is thinned by heat", "is thinned by heat"], "optB88-vdW": ["stays", "is thinned by heat", "is thinned by heat"]}, "HfO₂": {"r²SCAN+rVV10": ["doesn't stay", "doesn't stay", "doesn't stay"], "rev-vdW-DF2": ["doesn't stay", "doesn't stay", "doesn't stay"], "optB88-vdW": ["doesn't stay", "doesn't stay", "doesn't stay"], "HSE06-D3(BJ)": ["doesn't stay", "doesn't stay", "doesn't stay"], "ωB97M-V": ["doesn't stay", "doesn't stay", "doesn't stay"]}}, "log10_of_the_precursor's_uptake_on_Ru(0001)_over_that_on_HfO₂": {"without the inhibitor": {"r²SCAN+rVV10": [0.0, 0.0, 0.0], "rev-vdW-DF2": [0.0, 0.0, 0.0], "optB88-vdW": [0.0, 0.0, 0.0], "spread": [0.0, 0.0, 0.0]}}, "at_250_C": {"the inhibitor": "By r²SCAN+rVV10, on Ru(0001) the inhibitor stays, and on HfO₂ it doesn't stay. On Ru(0001) the full layer's last molecule desorbs in about 10^0 s. On Ru(0001) no rate is given for the layer's loss by H₂O. By rev-vdW-DF2 and optB88-vdW, on Ru(0001) it is thinned by heat.", "without the inhibitor": "By r²SCAN+rVV10, on Ru(0001) the precursor binds by 2.9 eV and stays, and is assumed to be taken up at every collision, which is an upper limit, as any barrier on its way in is left out. On HfO₂ the precursor binds by 2.8 eV and stays, and is assumed to be taken up at every collision, which is an upper limit, as any barrier on its way in is left out. Its calculated uptake is within tenfold on the two by all 3 methods. It's over 1 s⁻¹ on both by all 3 methods."}}}